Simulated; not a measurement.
{"material": "amorphous Ta₀.₆Ti₀.₄O₂.₃ on InGaAs₂", "family": "amorphous insulators on silicon, germanium and other cubic channels", "design": {"channel": "InGaAs2", "host": "Ta", "guest": "Ti", "share": 0.4, "nitrogen": 0}, "what": "one periodic stack of amorphous Ta₀.₆Ti₀.₄O₂.₃ and InGaAs₂(001), with two interfaces", "formula": "Ga24In24Ta24Ti16As40O104", "method": "A stack is periodic, with two abrupt interfaces on InGaAs₂(001), and has no native oxide, interlayer, hydrogen or fixed charge. Both of the channel's faces end in Ga and In. The insulator has just enough extra anions to take the electrons of the faces' cut bonds. The channel is an unstrained, ordered cell of eight atoms, and not a random alloy. The insulator was melted and quenched between the faces by the learned potential PET-MAD, with every mass set to 25 u, under restraints that keep the channel whole, its back bonds free of anions, the anions apart and the film unpolarised. Then r²SCAN relaxed it for up to about eight steps at one k-point, with the channel's inner planes held, and lined up the two sides by the potentials at their atoms. The insulator's edges are medians over 6 cells of the glass alone, which PET-MAD quenched and r²SCAN relaxed. They are from PBE0 with 1/ε∞ of exact exchange, in one snapshot of PET-MAD's zero-point and 300 K vibrations. The channel's edges are HSE06's at r²SCAN's lattice, with the valence edge raised as spin–orbit coupling raises r²SCAN's. The code is our DFT code, but for the channel's lattice and spin–orbit shift and the glass's ε∞, which are VASP's.", "check_against_measurements": {"summary": "This method failed its check, against internal photoemission from one group on 12 channels and photoemission from seven groups on silicon. Between channels, a change in the insulator's conduction edge over the channel's valence edge was 0.68 eV off (root mean square), where 0.5 was allowed and predicting no change gives 0.70. A change of insulator was 0.69 eV off for electrons, against 0.64, and 0.87 for holes, against 0.92. Without silica, both were about twice as far off as predicting no change. Against internal photoemission, the conduction edges of insulators other than silica lay 0.5 eV too low on silicon, on average, and 0.5 eV too high on germanium. Barriers for holes were 0.7 eV too high on average, and Al₂O₃'s and HfO₂'s on silicon 0.9 to 2.3 eV too high. Nine of the alloy channels weren't compared, SiGe among them. The channel's gap, which the barrier for electrons subtracts, is unchecked, as are the density, the permittivity and the bonds.", "properties": {}}, "caveats": ["The potential feels no long-range field, and it sets where the ions near the interface end up, and so the interface's dipole. Melting eight pairs again in r²SCAN moved their mean barriers by up to 0.7 eV, and the standard errors leave that out.", "A stack has a gap if r²SCAN gives it over 0.3 eV at its one k-point. The others are averaged in, and the mean is unsound if they are the majority.", "By our own rule, a cell is partly crystallised if its cations' strongest Bragg peak is over half a perfect crystal's. Glassy ones have 0.15 to 0.4 of it, and some lie between.", "The hybrid's gaps of these glasses can miss those of real films by about 2 eV either way. Silica's is 9.9 eV against a measured 8.9 (Afanas'ev and Stesmans, 2000)."], "this_stack": {"electron_barrier_ev": 1.88, "hole_barrier_ev": 2.901, "r2scan_gap_at_one_k_point_ev": 1.399}, "mean_of_all_stacks": {"electron_barrier_ev": 1.822, "hole_barrier_ev": 2.96, "percent_with_a_gap": 100.0}, "partly_crystallised": false, "strongest_bragg_peak_of_the_cations": 0.207, "mean_atom_of_the_channel_faces": {"bonds_to_insulator_anions": 2.312, "bonds_to_insulator_cations": 0.312, "bonds_along_the_face": 0.0, "share_with_under_four_bonds": 0.0}, "largest_force_left_ev_angstrom": 0.248, "quench_ps": 14.4, "structure_from_learned_potential": {"lattice_angstrom": [[11.782, 0.0, 0.0], [0.0, 11.782, 0.0], [0.0, 0.0, 31.097]], "sites_fractional": [["Ga", 0.0096, 0.0459, 0.4761], ["In", 0.2649, 0.2567, 0.4689], ["Ga", 0.988, 0.486, 0.4648], ["In", 0.2661, 0.7774, 0.4775], ["Ga", 0.5025, 0.975, 0.4597], ["In", 0.737, 0.2681, 0.4827], ["Ga", 0.4911, 0.5131, 0.4693], ["In", 0.7571, 0.7508, 0.4831], ["As", 0.1203, 0.3737, 0.4232], ["As", 0.3946, 0.126, 0.4228], ["As", 0.1056, 0.8818, 0.4334], ["As", 0.3708, 0.632, 0.4245], ["As", 0.6117, 0.3798, 0.4258], ["As", 0.8753, 0.1418, 0.4287], ["As", 0.6293, 0.8537, 0.4208], ["As", 0.8849, 0.6357, 0.4259], ["Ga", 0.9975, 0.2487, 0.3784], ["In", 0.2453, 0.9982, 0.3808], ["Ga", 0.0024, 0.7535, 0.3799], ["In", 0.2488, 0.5014, 0.3766], ["Ga", 0.505, 0.2542, 0.377], ["In", 0.7556, 0.0018, 0.38], ["Ga", 0.4978, 0.7467, 0.3767], ["In", 0.7527, 0.5034, 0.3797], ["As", 0.1151, 0.125, 0.3315], ["As", 0.385, 0.375, 0.3315], ["As", 0.1151, 0.625, 0.3315], ["As", 0.385, 0.875, 0.3315], ["As", 0.6151, 0.125, 0.3315], ["As", 0.885, 0.375, 0.3315], ["As", 0.6151, 0.625, 0.3315], ["As", 0.885, 0.875, 0.3315], ["Ga", 0.0, 0.0, 0.2841], ["In", 0.25, 0.25, 0.2841], ["Ga", 0.0, 0.5, 0.2841], ["In", 0.25, 0.75, 0.2841], ["Ga", 0.5, 0.0, 0.2841], ["In", 0.75, 0.25, 0.2841], ["Ga", 0.5, 0.5, 0.2841], ["In", 0.75, 0.75, 0.2841], ["As", 0.1151, 0.375, 0.2368], ["As", 0.385, 0.125, 0.2368], ["As", 0.1151, 0.875, 0.2368], ["As", 0.385, 0.625, 0.2368], ["As", 0.6151, 0.375, 0.2368], ["As", 0.885, 0.125, 0.2368], ["As", 0.6151, 0.875, 0.2368], ["As", 0.885, 0.625, 0.2368], ["Ga", 0.0, 0.25, 0.1894], ["In", 0.25, 0.0, 0.1894], ["Ga", 0.0, 0.75, 0.1894], ["In", 0.25, 0.5, 0.1894], ["Ga", 0.5, 0.25, 0.1894], ["In", 0.75, 0.0, 0.1894], ["Ga", 0.5, 0.75, 0.1894], ["In", 0.75, 0.5, 0.1894], ["As", 0.1151, 0.125, 0.1421], ["As", 0.385, 0.375, 0.1421], ["As", 0.1151, 0.625, 0.1421], ["As", 0.385, 0.875, 0.1421], ["As", 0.6151, 0.125, 0.1421], ["As", 0.885, 0.375, 0.1421], ["As", 0.6151, 0.625, 0.1421], ["As", 0.885, 0.875, 0.1421], ["Ga", 0.9971, 0.9979, 0.0955], ["In", 0.2516, 0.2493, 0.0926], ["Ga", 0.0041, 0.496, 0.0973], ["In", 0.2533, 0.7485, 0.0932], ["Ga", 0.5009, 0.0027, 0.0935], ["In", 0.7557, 0.2428, 0.0944], ["Ga", 0.4945, 0.5106, 0.0951], ["In", 0.7502, 0.7513, 0.0913], ["As", 0.1151, 0.381, 0.0463], ["As", 0.3826, 0.1189, 0.0443], ["As", 0.1181, 0.8825, 0.0502], ["As", 0.385, 0.6286, 0.0427], ["As", 0.6233, 0.3869, 0.0537], ["As", 0.8729, 0.1036, 0.0445], ["As", 0.6111, 0.883, 0.042], ["As", 0.9011, 0.6199, 0.0503], ["Ga", 0.0123, 0.2248, 0.0113], ["In", 0.234, 0.0016, 0.9928], ["Ga", 0.0348, 0.7322, 0.005], ["In", 0.2399, 0.5099, 0.9931], ["Ga", 0.4864, 0.2787, 0.0139], ["In", 0.7376, 0.9892, 0.9831], ["Ga", 0.4641, 0.7911, 0.9961], ["In", 0.7568, 0.505, 0.005], ["O", 0.8155, 0.4906, 0.665], ["Ta", 0.0936, 0.8772, 0.6638], ["Ti", 0.5529, 0.0828, 0.8106], ["Ti", 0.2647, 0.8542, 0.5872], ["O", 0.5075, 0.1981, 0.7735], ["O", 0.9006, 0.1135, 0.7195], ["O", 0.938, 0.7736, 0.9614], ["Ta", 0.0533, 0.1781, 0.7201], ["Ta", 0.0876, 0.1529, 0.9186], ["O", 0.3788, 0.3783, 0.9904], ["O", 0.0178, 0.2375, 0.7837], ["O", 0.603, 0.876, 0.661], ["O", 0.6806, 0.3969, 0.5305], ["O", 0.4557, 0.9683, 0.8323], ["Ta", 0.7878, 0.7228, 0.9261], ["Ti", 0.2697, 0.1131, 0.6461], ["Ta", 0.473, 0.0682, 0.5675], ["O", 0.7911, 0.8865, 0.9293], ["O", 0.8849, 0.6616, 0.8074], ["Ta", 0.83, 0.0325, 0.7629], ["O", 0.3028, 0.5304, 0.8494], ["O", 0.1641, 0.7712, 0.6225], ["Ti", 0.3599, 0.6204, 0.8051], ["O", 0.6167, 0.9971, 0.5872], ["O", 0.3548, 0.1692, 0.6931], ["O", 0.8975, 0.6436, 0.8922], ["O", 0.379, 0.352, 0.5891], ["O", 0.1218, 0.8901, 0.9441], ["Ti", 0.1238, 0.5417, 0.6263], ["Ti", 0.093, 0.8925, 0.7651], ["O", 0.9799, 0.8447, 0.8687], ["Ti", 0.6589, 0.4186, 0.6604], ["O", 0.092, 0.3885, 0.6232], ["Ta", 0.1793, 0.1889, 0.8149], ["O", 0.1461, 0.6995, 0.8846], ["O", 0.1784, 0.5759, 0.6811], ["Ta", 0.4295, 0.3887, 0.9292], ["O", 0.963, 0.2589, 0.9546], ["O", 0.8629, 0.4158, 0.7751], ["O", 0.5444, 0.2843, 0.9571], ["O", 0.9843, 0.534, 0.521], ["O", 0.247, 0.9589, 0.6416], ["O", 0.7718, 0.6597, 0.7203], ["O", 0.1397, 0.1677, 0.671], ["Ta", 0.5238, 0.3673, 0.5605], ["O", 0.9544, 0.9574, 0.7852], ["O", 0.8205, 0.4438, 0.9485], ["Ti", 0.975, 0.8973, 0.9228], ["O", 0.5214, 0.633, 0.5089], ["O", 0.5546, 0.3256, 0.6906], ["O", 0.8722, 0.4173, 0.5885], ["O", 0.4562, 0.9725, 0.7457], ["O", 0.2022, 0.3405, 0.8284], ["Ta", 0.598, 0.6177, 0.7418], ["Ta", 0.6085, 0.9262, 0.7205], ["O", 0.7697, 0.9239, 0.7214], ["O", 0.3442, 0.7683, 0.7829], ["O", 0.1977, 0.2975, 0.5288], ["O", 0.3293, 0.856, 0.9764], ["O", 0.1078, 0.3046, 0.8991], ["Ta", 0.9054, 0.3361, 0.6418], ["O", 0.0649, 0.5339, 0.8396], ["O", 0.428, 0.8584, 0.49], ["O", 0.4603, 0.6895, 0.8466], ["Ta", 0.2365, 0.7673, 0.9279], ["O", 0.3464, 0.1018, 0.5301], ["O", 0.2063, 0.1778, 0.5949], ["O", 0.0569, 0.4953, 0.9213], ["O", 0.544, 0.7298, 0.5968], ["O", 0.4623, 0.5648, 0.7674], ["O", 0.9621, 0.0513, 0.9246], ["Ti", 0.8419, 0.5695, 0.7664], ["O", 0.3146, 0.7364, 0.5456], ["O", 0.9284, 0.1937, 0.614], ["O", 0.2742, 0.4484, 0.9266], ["O", 0.7692, 0.6295, 0.5322], ["O", 0.7585, 0.2917, 0.655], ["O", 0.08, 0.9865, 0.7132], ["Ta", 0.7225, 0.999, 0.5323], ["O", 0.5758, 0.7773, 0.7411], ["O", 0.5967, 0.4403, 0.6086], ["O", 0.6821, 0.113, 0.9439], ["O", 0.0839, 0.1177, 0.8558], ["Ta", 0.4993, 0.1932, 0.7133], ["O", 0.5401, 0.7804, 0.9446], ["O", 0.597, 0.5439, 0.6896], ["O", 0.8115, 0.9443, 0.5838], ["O", 0.1924, 0.9444, 0.5522], ["O", 0.6619, 0.0011, 0.7802], ["O", 0.4448, 0.4074, 0.5088], ["O", 0.7832, 0.1432, 0.5306], ["Ta", 0.1305, 0.6407, 0.7334], ["O", 0.8005, 0.1682, 0.7957], ["Ta", 0.6618, 0.8348, 0.608], ["Ti", 0.566, 0.1631, 0.9145], ["Ta", 0.8695, 0.6509, 0.6688], ["Ta", 0.8338, 0.4866, 0.5367], ["O", 0.6892, 0.5535, 0.7833], ["Ta", 0.0061, 0.6886, 0.8485], ["Ti", 0.9313, 0.0546, 0.5885], ["O", 0.9661, 0.7865, 0.6762], ["O", 0.8913, 0.3398, 0.864], ["Ti", 0.3472, 0.0221, 0.8838], ["O", 0.4346, 0.279, 0.8889], ["O", 0.5524, 0.2147, 0.5583], ["O", 0.3112, 0.1244, 0.8375], ["O", 0.6101, 0.1453, 0.8565], ["O", 0.9862, 0.3123, 0.6958], ["O", 0.1652, 0.7957, 0.7172], ["O", 0.1922, 0.1702, 0.7544], ["Ta", 0.5157, 0.6689, 0.9014], ["O", 0.8604, 0.3974, 0.4833], ["O", 0.6724, 0.6941, 0.8852], ["Ti", 0.3633, 0.9139, 0.7875], ["O", 0.7235, 0.6554, 0.9729], ["O", 0.6406, 0.8314, 0.5371], ["O", 0.815, 0.9218, 0.493], ["O", 0.9752, 0.5928, 0.7256], ["O", 0.1247, 0.143, 0.9828], ["O", 0.4644, 0.0492, 0.9197], ["O", 0.9808, 0.6004, 0.6282], ["O", 0.601, 0.0824, 0.696], ["Ti", 0.2235, 0.3566, 0.5813], ["Ti", 0.191, 0.1041, 0.5413], ["O", 0.576, 0.0405, 0.5065], ["O", 0.5277, 0.5102, 0.915], ["O", 0.161, 0.671, 0.9762], ["O", 0.0176, 0.9746, 0.6247], ["O", 0.2285, 0.5734, 0.7704], ["O", 0.2361, 0.0848, 0.9203], ["O", 0.7714, 0.7323, 0.6299], ["O", 0.2994, 0.8776, 0.8868], ["O", 0.4173, 0.9079, 0.5758], ["Ta", 0.4817, 0.7612, 0.5396], ["Ti", 0.8877, 0.2939, 0.8069], ["O", 0.3593, 0.6658, 0.9275], ["Ta", 0.1756, 0.455, 0.8725], ["O", 0.078, 0.7468, 0.7892], ["O", 0.155, 0.1122, 0.4817], ["O", 0.4155, 0.1154, 0.618], ["Ta", 0.9419, 0.3886, 0.9186], ["O", 0.211, 0.9588, 0.7898], ["O", 0.2197, 0.5146, 0.5818], ["O", 0.0108, 0.0641, 0.5381]]}, "structure_after_r2scan": {"lattice_angstrom": [[11.782, 0.0, 0.0], [0.0, 11.782, 0.0], [0.0, 0.0, 31.097]], "sites_fractional": [["Ga", 0.0168, 0.0559, 0.4764], ["In", 0.281, 0.2662, 0.4763], ["Ga", 0.9805, 0.4761, 0.4682], ["In", 0.2562, 0.7714, 0.4769], ["Ga", 0.493, 0.9698, 0.4662], ["In", 0.7283, 0.2579, 0.4809], ["Ga", 0.4785, 0.5004, 0.4705], ["In", 0.7542, 0.7395, 0.4784], ["As", 0.1207, 0.3667, 0.428], ["As", 0.3931, 0.1239, 0.4268], ["As", 0.1017, 0.883, 0.434], ["As", 0.3661, 0.6274, 0.425], ["As", 0.6064, 0.3765, 0.4259], ["As", 0.875, 0.1395, 0.4288], ["As", 0.6204, 0.8535, 0.4236], ["As", 0.8889, 0.6288, 0.4254], ["Ga", 0.9984, 0.2484, 0.3791], ["In", 0.2462, 0.9991, 0.382], ["Ga", 0.0023, 0.7531, 0.3794], ["In", 0.2419, 0.4951, 0.3777], ["Ga", 0.5005, 0.2491, 0.3776], ["In", 0.7522, 0.998, 0.381], ["Ga", 0.4944, 0.7443, 0.3774], ["In", 0.7501, 0.5002, 0.38], ["As", 0.1151, 0.125, 0.3315], ["As", 0.385, 0.375, 0.3315], ["As", 0.1151, 0.625, 0.3315], ["As", 0.385, 0.875, 0.3315], ["As", 0.6151, 0.125, 0.3315], ["As", 0.885, 0.375, 0.3315], ["As", 0.6151, 0.625, 0.3315], ["As", 0.885, 0.875, 0.3315], ["Ga", 0.0, 0.0, 0.2841], ["In", 0.25, 0.25, 0.2841], ["Ga", 0.0, 0.5, 0.2841], ["In", 0.25, 0.75, 0.2841], ["Ga", 0.5, 0.0, 0.2841], ["In", 0.75, 0.25, 0.2841], ["Ga", 0.5, 0.5, 0.2841], ["In", 0.75, 0.75, 0.2841], ["As", 0.1151, 0.375, 0.2368], ["As", 0.385, 0.125, 0.2368], ["As", 0.1151, 0.875, 0.2368], ["As", 0.385, 0.625, 0.2368], ["As", 0.6151, 0.375, 0.2368], ["As", 0.885, 0.125, 0.2368], ["As", 0.6151, 0.875, 0.2368], ["As", 0.885, 0.625, 0.2368], ["Ga", 0.0, 0.25, 0.1894], ["In", 0.25, 0.0, 0.1894], ["Ga", 0.0, 0.75, 0.1894], ["In", 0.25, 0.5, 0.1894], ["Ga", 0.5, 0.25, 0.1894], ["In", 0.75, 0.0, 0.1894], ["Ga", 0.5, 0.75, 0.1894], ["In", 0.75, 0.5, 0.1894], ["As", 0.1151, 0.125, 0.1421], ["As", 0.385, 0.375, 0.1421], ["As", 0.1151, 0.625, 0.1421], ["As", 0.385, 0.875, 0.1421], ["As", 0.6151, 0.125, 0.1421], ["As", 0.885, 0.375, 0.1421], ["As", 0.6151, 0.625, 0.1421], ["As", 0.885, 0.875, 0.1421], ["Ga", 0.0014, 0.9963, 0.0964], ["In", 0.25, 0.2515, 0.0923], ["Ga", 0.0049, 0.4963, 0.0966], ["In", 0.2552, 0.7462, 0.0928], ["Ga", 0.5069, 0.9965, 0.0926], ["In", 0.7521, 0.2446, 0.0951], ["Ga", 0.4934, 0.5105, 0.0938], ["In", 0.7486, 0.7499, 0.0907], ["As", 0.1143, 0.3833, 0.0444], ["As", 0.3877, 0.12, 0.0462], ["As", 0.1257, 0.8854, 0.0501], ["As", 0.3814, 0.6267, 0.0389], ["As", 0.6222, 0.3872, 0.052], ["As", 0.8714, 0.0992, 0.0493], ["As", 0.6118, 0.8746, 0.0392], ["As", 0.9063, 0.6259, 0.0501], ["Ga", 0.0064, 0.222, 0.0157], ["In", 0.2463, 0.0079, 0.9949], ["Ga", 0.0304, 0.7502, 0.0029], ["In", 0.2244, 0.5252, 0.9881], ["Ga", 0.4847, 0.2789, 0.013], ["In", 0.7748, 0.964, 0.9871], ["Ga", 0.4613, 0.7865, 0.9893], ["In", 0.7636, 0.5058, 0.0068], ["O", 0.784, 0.4963, 0.6683], ["Ta", 0.0697, 0.8807, 0.6651], ["Ti", 0.5646, 0.1042, 0.8186], ["Ti", 0.2462, 0.855, 0.5903], ["O", 0.4878, 0.2023, 0.7817], ["O", 0.8616, 0.1097, 0.7165], ["O", 0.9116, 0.8194, 0.9735], ["Ta", 0.0172, 0.1729, 0.7197], ["Ta", 0.0691, 0.1388, 0.9246], ["O", 0.3642, 0.3623, 0.9886], ["O", 0.9692, 0.1926, 0.7889], ["O", 0.5238, 0.867, 0.671], ["O", 0.6586, 0.391, 0.5297], ["O", 0.4565, 0.0068, 0.8401], ["Ta", 0.7439, 0.7201, 0.9243], ["Ti", 0.2477, 0.1156, 0.6517], ["Ta", 0.459, 0.0639, 0.5748], ["O", 0.7642, 0.8792, 0.9223], ["O", 0.8578, 0.6368, 0.8146], ["Ta", 0.7855, 0.0249, 0.7577], ["O", 0.2778, 0.518, 0.8467], ["O", 0.137, 0.7767, 0.6238], ["Ti", 0.3272, 0.6249, 0.8062], ["O", 0.6031, 0.9871, 0.5981], ["O", 0.3238, 0.1797, 0.6995], ["O", 0.8888, 0.6804, 0.9001], ["O", 0.36, 0.3591, 0.5876], ["O", 0.1038, 0.8845, 0.9362], ["Ti", 0.0875, 0.5459, 0.627], ["Ti", 0.053, 0.8939, 0.7668], ["O", 0.9685, 0.8521, 0.8615], ["Ti", 0.6313, 0.4213, 0.6628], ["O", 0.0588, 0.3947, 0.6268], ["Ta", 0.1411, 0.1654, 0.8157], ["O", 0.1396, 0.711, 0.8771], ["O", 0.1457, 0.5802, 0.6809], ["Ta", 0.3973, 0.3586, 0.928], ["O", 0.9449, 0.245, 0.9594], ["O", 0.8479, 0.4009, 0.7795], ["O", 0.5339, 0.2744, 0.9544], ["O", 0.965, 0.5289, 0.5238], ["O", 0.2254, 0.9603, 0.6485], ["O", 0.7444, 0.6588, 0.7263], ["O", 0.1078, 0.1626, 0.6718], ["Ta", 0.5102, 0.3613, 0.5608], ["O", 0.9047, 0.9431, 0.7808], ["O", 0.8062, 0.4333, 0.949], ["Ti", 0.9509, 0.8882, 0.919], ["O", 0.4938, 0.6104, 0.5154], ["O", 0.5332, 0.3296, 0.6968], ["O", 0.84, 0.4237, 0.5907], ["O", 0.4064, 0.9564, 0.7588], ["O", 0.1599, 0.3186, 0.8307], ["Ta", 0.5722, 0.611, 0.7445], ["Ta", 0.5497, 0.9199, 0.7303], ["O", 0.7156, 0.9248, 0.7184], ["O", 0.2983, 0.7831, 0.801], ["O", 0.1816, 0.2992, 0.5321], ["O", 0.3276, 0.8588, 0.9697], ["O", 0.0892, 0.2906, 0.9057], ["Ta", 0.8775, 0.3453, 0.6444], ["O", 0.0484, 0.5345, 0.8409], ["O", 0.4176, 0.8469, 0.4929], ["O", 0.4492, 0.6749, 0.8435], ["Ta", 0.2287, 0.7862, 0.9192], ["O", 0.3386, 0.1092, 0.537], ["O", 0.1913, 0.1861, 0.5996], ["O", 0.0311, 0.4844, 0.9183], ["O", 0.4898, 0.7094, 0.6032], ["O", 0.4279, 0.5706, 0.7667], ["O", 0.9383, 0.038, 0.9309], ["Ti", 0.8173, 0.5543, 0.7702], ["O", 0.2891, 0.7419, 0.5472], ["O", 0.9054, 0.2073, 0.6151], ["O", 0.2529, 0.4414, 0.9254], ["O", 0.7447, 0.623, 0.5283], ["O", 0.7311, 0.2966, 0.6576], ["O", 0.0479, 0.9882, 0.7161], ["Ta", 0.7073, 0.9864, 0.5401], ["O", 0.5505, 0.7698, 0.7512], ["O", 0.5731, 0.4377, 0.6095], ["O", 0.6942, 0.1, 0.9585], ["O", 0.0592, 0.104, 0.8632], ["Ta", 0.4681, 0.2031, 0.7213], ["O", 0.5455, 0.754, 0.9397], ["O", 0.5666, 0.551, 0.6899], ["O", 0.813, 0.9691, 0.5864], ["O", 0.1805, 0.9551, 0.558], ["O", 0.6275, 0.9868, 0.7845], ["O", 0.4248, 0.3806, 0.5049], ["O", 0.7573, 0.132, 0.5274], ["Ta", 0.0976, 0.6436, 0.7333], ["O", 0.7406, 0.1622, 0.7931], ["Ta", 0.5919, 0.8253, 0.6193], ["Ti", 0.5852, 0.143, 0.9258], ["Ta", 0.8339, 0.6606, 0.6728], ["Ta", 0.8122, 0.483, 0.5363], ["O", 0.6616, 0.5272, 0.7817], ["Ta", 0.9879, 0.693, 0.8484], ["Ti", 0.926, 0.0703, 0.5894], ["O", 0.9371, 0.7905, 0.6782], ["O", 0.8689, 0.3138, 0.8663], ["Ti", 0.3514, 0.0578, 0.8897], ["O", 0.3783, 0.2342, 0.8932], ["O", 0.5409, 0.2113, 0.5682], ["O", 0.2793, 0.1041, 0.8341], ["O", 0.6205, 0.1594, 0.8683], ["O", 0.9548, 0.3119, 0.6989], ["O", 0.1347, 0.7989, 0.7196], ["O", 0.1514, 0.1833, 0.7546], ["Ta", 0.4923, 0.6397, 0.8979], ["O", 0.8478, 0.3903, 0.4847], ["O", 0.6542, 0.6459, 0.8831], ["Ti", 0.3204, 0.9311, 0.8085], ["O", 0.7215, 0.6552, 0.9766], ["O", 0.6082, 0.8199, 0.5499], ["O", 0.7882, 0.9021, 0.5007], ["O", 0.943, 0.5907, 0.7279], ["O", 0.1132, 0.1325, 0.9874], ["O", 0.466, 0.043, 0.9285], ["O", 0.9432, 0.6074, 0.6311], ["O", 0.5519, 0.0804, 0.7053], ["Ti", 0.2048, 0.3596, 0.5846], ["Ti", 0.1799, 0.1147, 0.5444], ["O", 0.5533, 0.0274, 0.5168], ["O", 0.4895, 0.4795, 0.9084], ["O", 0.1456, 0.6827, 0.9699], ["O", 0.0042, 0.9852, 0.6275], ["O", 0.2, 0.5817, 0.7695], ["O", 0.2261, 0.0801, 0.9259], ["O", 0.7204, 0.743, 0.6389], ["O", 0.2959, 0.8992, 0.8797], ["O", 0.4031, 0.9039, 0.5833], ["Ta", 0.4605, 0.7457, 0.5427], ["Ti", 0.849, 0.272, 0.8092], ["O", 0.3441, 0.668, 0.9241], ["Ta", 0.1508, 0.4429, 0.8713], ["O", 0.0399, 0.743, 0.7885], ["O", 0.1614, 0.1169, 0.4841], ["O", 0.3947, 0.1117, 0.6248], ["Ta", 0.9239, 0.3684, 0.9199], ["O", 0.1596, 0.9708, 0.7948], ["O", 0.1899, 0.5169, 0.5844], ["O", 0.0056, 0.0814, 0.5381]]}, "definitions": "The barrier for holes is the channel's valence edge less the insulator's, and that for electrons is the insulator's conduction edge less the channel's. By our own rule, the glass's valence edge passes over one filled level for every 20 anions, which in oxides usually puts it 0.2 to 0.7 eV under the highest, and with nitrogen can put it further. Its conduction edge passes over up to as many empty levels that are spread over fewer than ten atoms.", "run_times": ["r²SCAN and HSE06 on the channel's crystal in our DFT code (8 atoms): 279 s on 16 vCPUs (AMD EPYC).", "melt, quench and vibrations of the glass with PET-MAD, 6 runs (99 atoms): 1,526 to 2,087 s each on 4 vCPUs (AMD EPYC).", "r²SCAN relaxation of the glass in our DFT code, 6 runs (99 atoms): 142 to 1,364 s each on 16 vCPUs (AMD EPYC, Intel Xeon).", "levels of the glass in our DFT code, once with HSE06 and twice with dielectric-dependent PBE0, 6 runs (99 atoms): 264 to 452 s each on 16 vCPUs (AMD EPYC, Intel Xeon).", "melt and quench of the insulator on the channel with PET-MAD, 10 runs (232 atoms): 545 to 1,376 s each on 16 vCPUs (AMD EPYC, Intel Xeon).", "r²SCAN relaxation of the stack in our DFT code, 10 runs (232 atoms): 295 to 600 s each on 16 vCPUs (AMD EPYC, Intel Xeon)."]}